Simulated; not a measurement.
{"formula": "Y", "space_group": "P6_3/mmc", "property": "sound speeds, the Debye temperature, and rough estimates of the thermal conductivity", "method": {"name": "Christoffel's equation for sound, starting from the crystal as relaxed in r²SCAN+D3", "program": "dft", "run_in": "r²SCAN+D3", "by_quantity": ["Debye temperature, longitudinal speed of sound, transverse speed of sound: r²SCAN+D3, from the elastic constants"], "in_general": "The elastic constants, from strained cells in the ground state's own method, give the speeds and the Debye temperature. Cahill's model gives the conductivity of a glass, and Slack's formula a rough one for the crystal, with no scattering calculated and the anharmonicity guessed from Poisson's ratio. In our test on 51 measured crystals, with r²SCAN's elastic constants, Slack's was typically off by a factor of 2.6, either way. The ground state's own program gives the stresses. Our own scripts fit the elastic constants to them, and apply the published formulas."}, "values": {"longitudinal_sound_speed_of_a_polycrystal_in_km/s": 4.25, "shear_sound_speed_of_a_polycrystal_in_km/s": 2.55, "Debye_mean_of_the_sound_speeds_in_km/s": 2.82, "highest_sound_speed_in_any_direction_in_km/s": 4.36, "lowest_sound_speed_in_any_direction_in_km/s": 2.48, "acoustic_impedance_of_a_polycrystal_in_MRayl": 19.0, "Debye_temperature_from_the_elastic_constants_in_K": 261, "least_lattice_thermal_conductivity_at_300_K_by_Cahill's_model_in_W/(m_K)": 0.48, "lattice_thermal_conductivity_at_300_K_by_Slack's_formula_in_W/(m_K)": null}, "structure": {"cell": {"a": 3.62, "c": 5.836}, "sites": [["Y", "2c", "1/3", "2/3", 0.25]], "relaxed_in": "r²SCAN+D3", "starting_structure": "a measured one from the Crystallography Open Database"}, "notes_on_the_results": {"notes": ["Sound, from the elastic constants by the DFT code's r²SCAN+D3: in a polycrystal 4.25 km/s lengthwise and 2.55 in shear, from a bulk modulus of 42.0 GPa, a shear modulus of 29.0 GPa and a density of 4.46 g/cm³. Its acoustic impedance is 19.0 MRayl.", "The three waves' speeds in km/s are 4.36, 2.50 and 2.48 along a; 4.29, 2.50 and 2.50 along c. Over all directions they range from 2.48 to 4.36.", "Debye temperature: 261 K, from a mean speed of 2.82 km/s, which is over the single crystal's directions and weights the slowest waves most.", "Cahill's model gives 0.48 W/(m K) at 300 K for the conductivity that its lattice would have as a glass, which is roughly the least that it could have.", "In r²SCAN+D3 it is a metal, whose electrons carry and scatter heat, so Slack's estimate is left out."]}, "run_times": {"this_calculation": ["r²SCAN+D3 relaxation in a fixed cell for the elastic constants, 5 runs (2 atoms, 7,406 k-points, spin-polarised): from 11 s (1 step) to 97 s (4 steps) on 16 vCPUs, summing to 3.8 min."]}}